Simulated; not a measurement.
{"formula": "Zn4Si2O7(OH)2·H2O", "space_group": "Imm2", "property": "relaxed structure and ground state", "method": {"name": "AM05", "program": "VASP 6.6.1", "in_general": "The crystal is relaxed with density functional theory in VASP, a plane-wave PAW code, using AM05, a GGA functional, with spin. DFT starts from a learned potential's guess (PET-MAD or PET-OMat) where that lies near the starting structure, and from the starting structure too where the guess goes far. A few collinear magnetic orders are tried wherever a moment survives, and the relaxation keeps the starting symmetry unless such an order lowers it. All this is at 0 K, for perfectly ordered crystals, without zero-point energy, spin–orbit coupling, a Hubbard U or long-range dispersion forces. VASP gives the energies, forces and stresses, and our own optimiser moves the atoms and the cell, with the stress corrected for the finite cutoff."}, "notes": ["Its formula, as written here, counts as 2 formula units."], "structure": {"cell": {"a": 8.462, "b": 10.754, "c": 5.096}, "sites": [["Zn", "8e", 0.2026, 0.1622, 0], ["H", "4c", 0.3769, 0, 0.1735], ["H", "4c", 0.4107, 0, 0.65], ["Si", "4d", 0, 0.1469, 0.5071], ["O", "2a", 0, 0, 0.5933], ["O", "2b", 0, 0.5, 0.0267], ["O", "4c", 0.3035, 0, 0.0247], ["O", "4d", 0, 0.1659, 0.1897], ["O", "8e", 0.1603, 0.2067, 0.635]], "relaxed_in": "AM05", "starting_structure": "a measured one from the Crystallography Open Database", "before_relaxation": {"space_group": "Imm2", "cell": {"a": 8.367, "b": 10.73, "c": 5.115}, "sites": [["Zn", "8e", 0.2047, 0.1613, 0], ["H", "4c", 0.374, 0, 0.1904], ["H", "4c", 0.4256, 0, 0.6432], ["Si", "4d", 0, 0.1465, 0.5076], ["O", "2a", 0, 0, 0.5912], ["O", "2b", 0, 0.5, 0.0195], ["O", "4c", 0.305, 0, 0.041], ["O", "4d", 0, 0.1669, 0.1938], ["O", "8e", 0.1602, 0.2055, 0.6362]]}}, "values": {"volume_Å3_per_atom": 11.59, "density_g_per_cm3": 3.45, "band_gap_eV": 3.34, "least_direct_gap_eV": 3.52, "magnetic_order": "none"}, "measured": ["Measured at an unlisted temperature: a = 8.367 Å, b = 10.730 Å and c = 5.115 Å (Zeitschrift für Kristallographie, 1977; COD 9008269). The relaxed volume is 1.0% larger. In the measured cell, the relaxed fractional coordinates put every atom but H within 0.08 Å of its measured place, and every H within 0.14 Å. A measured place of H is often rough, above all where it was found with X-rays, which hardly see H and put it too near the atom that it is bonded to."], "notes_on_the_results": {"notes": ["Relaxed Zn₄Si₂O₇(OH)₂·H₂O (its formula unit is taken as Zn₂H₂SiO₅): space group Imm2, 20 atoms in the primitive cell, 11.59 Å³ per atom, 3.45 g/cm³", "Neighbours: Zn has 4 O (3 at 1.95 and 1 at 1.97 Å) [ZnO₄ tetrahedron, angles 106 to 112°]. H1 and H2 have 1 O at 0.98 Å, and face 1 O at 2.08 to 2.11 Å (O–H···O 155 to 171°). Si has 4 O (1 at 1.63 and 3 at 1.64 Å) [SiO₄ tetrahedron, angles 106 to 113°]. O1 has 2 Si at 1.64 Å (149° apart). O2 has 2 H at 0.98 Å (101° apart). O3 has 1 H at 0.98 Å and 2 Zn at 1.95 Å (Zn–O–Zn 127°). O4 and O5 have 1 Si at 1.63 to 1.64 Å and 2 Zn at 1.95 to 1.97 Å. The shortest Zn–Si distance is 3.05 Å, Si–Si 3.16 Å and Zn–Zn 3.27 Å.", "Elemental O couldn't be calculated in AM05, so there is no formation energy.", "Magnetism: no moments survive from a start with parallel spins.", "Band gap (AM05): 3.34 eV, indirect, from a point near k = (0, 0.83, 0.42) to Γ. The least direct gap is 3.52 eV, at Γ. Here k is in the reciprocal axes of the conventional cell."]}, "run_times": {"this_calculation": ["VASP, AM05 single point (20 atoms, 24 k-points, spin-polarised, light settings): 43 s on 32 vCPUs (AMD EPYC).", "The learned potential PET-OMat, finite-difference Hessian to precondition DFT's relaxation, 2 runs (20 atoms): 11 to 13 s each on 4 vCPUs (AMD EPYC).", "VASP, AM05 relaxation, 2 runs (20 atoms): 1.9 min (96 k-points, 3 steps) and 2.3 min (24 k-points, 5 steps) on 32 vCPUs (AMD EPYC).", "VASP, AM05 single point with band energies (20 atoms, 45 k-points, bands at 69 k-points): 93 s on 32 vCPUs (AMD EPYC).", "Together these used 3.4 vCPU-hours."]}}